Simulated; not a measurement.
{"formula": "Sc2Mn17C2", "space_group": "C2/m", "property": "Bader charges", "method": {"name": "r²SCAN, with Bader's analysis of the density", "program": "our DFT code", "known_error": "In our tests on over 100 crystals, our DFT code's and VASP's mean charges of an element differed by 0.01 e in the median, and by about 0.3 e at most, in perchlorates, where our DFT code's match a calculation with all the electrons."}, "notes": ["Sites are numbered by element in the order of the structure's list, and are given only where an element's atoms differ by 0.05 e or more.", "A Bader charge is not an oxidation state: in a salt it's usually smaller, and in an alloy it also counts how the atoms share the space.", "Our own script averages the atoms' charges, and gives any maximum of the density on a bond between two like atoms of a non-metal or metalloid to those atoms.", "Electrons between the atoms, as in an electride, count as an atom's unless the density has a maximum there.", "The remaining notes are on the crystal's structure and ground state.", "r²SCAN can give a metal moments that are too large, or that the real one lacks, and can choose the wrong order.", "r²SCAN's large moments on Mn made several metals' volumes over 5% too large in our tests."], "caution": "The crystal's structure or ground state is in some doubt; see the notes after the results.", "structure": {"cell": {"a": 10.144, "b": 8.686, "c": 6.757, "beta": 100.19}, "sites": [["Sc", "4i", 0.3257, 0, 0.1523], ["Mn", "2a", 0, 0, 0], ["Mn", "4f", 0.25, 0.25, 0.5], ["Mn", "4h", 0, 0.2913, 0.5], ["Mn", "4i", 0.106, 0, 0.416], ["Mn", "4i", 0.3644, 0, 0.6565], ["Mn", "8j", 0.1029, 0.2494, 0.1576], ["Mn", "8j", 0.1401, 0.1423, 0.7861], ["C", "4e", 0.25, 0.25, 0]], "relaxed_in": "r²SCAN", "starting_structure": "a calculated one from the Alexandria database"}, "values": {"mean_charges_e": {"Sc": 1.65, "Mn": 0.0, "C": -1.66}, "charges_of_unlike_sites_e": {"Mn1": -0.17, "Mn2": -0.26, "Mn3": -0.12, "Mn4": 0.06, "Mn5": -0.12, "Mn6": 0.17, "Mn7": 0.09}, "mean_basin_volumes_Å3": {"Sc": 11.9, "Mn": 14.4, "C": 12.2}}, "ground_state": {"method": "r²SCAN", "program": "our DFT code", "energy_above_hull_meV_per_atom": 77, "magnetic_order": "ferrimagnetic"}, "notes_on_the_results": {"notes": ["The remaining notes are on the crystal's structure and ground state.", "A non-collinear magnetic order, of which none was calculated, is likely to be lower.", "In its magnetic order, a distortion shifts atoms by up to 0.08 Å, which is averaged out in the structure that is given."]}, "run_times": {"this_property": ["Our DFT code, r²SCAN single point with Bader charges (21 atoms, 360 k-points, spin-polarised): 7.1 min on 16 vCPUs (Intel Xeon)."]}}